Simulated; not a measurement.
{"formula": "C7H7MnN7O", "space_group": "Cc", "property": "surface energy and band edges", "of": {"face": "(0 2 1)", "terminations": ["H (out of HN2), with H (out of MnCHN) at 0.54 Å, CH (out of C3HN) at 0.84 Å, C at 2.09 Å, O at 2.19 Å, half a plane of H2N2 at 2.38 Å, H at 2.88 Å, N at 3.01 Å, 2 C (out of C2N) at 3.26 Å and CHN at 3.49 Å beneath it as cut", "N (out of C2N), with H at 0.67 Å, half a plane of H2N2 at 0.83 Å, CH at 1.36 Å, H at 1.46 Å, N at 1.60 Å, O at 1.71 Å, C at 1.90 Å, H at 2.17 Å, C2N (out of C3HN) at 2.33 Å, H at 2.60 Å, MnCN (out of MnCHN) at 2.76 Å, C at 2.99 Å, 2 N (out of HN2) at 3.20 Å and CHN at 3.42 Å beneath it as cut"]}, "method": {"name": "r²SCAN+rVV10 on a slab", "program": "dft"}, "notes": ["The cut isn't flat, but goes round some atoms.", "The cut breaks 1.9 Mn–N (2.15 to 2.20 Å) bonds per nm², for the two new faces together.", "The slab's two sides differ, so its energy and stress are their means, and any pair of numbers is in the order of the terminations.", "The slab is bare and stoichiometric. A learned potential (PET-OMat) chose its cut.", "The remaining notes are on the crystal's structure and ground state.", "r²SCAN makes azides too stable beside N₂. So an azide can seem stable though the real one would release energy by giving off N₂.", "Without a U, the gap in r²SCAN+rVV10 of a compound with moments on an open d shell can be several times too narrow.", "r²SCAN+rVV10 can choose the wrong magnetic order, or give one to a crystal that really has none."], "caution": "Some of these results are doubtful; see the notes after them.", "values": {"mean_surface_energy_J_per_m2": null, "ionisation_energy_eV": null, "electron_affinity_eV": null}, "structure": {"cell": {"a": 11.218, "b": 11.21, "c": 8.487, "beta": 115.63}, "sites": [["Mn", "4a", 0.0006, 0.173, 0.002], ["C", "4a", 0.0941, 0.3964, 0.5924], ["C", "4a", 0.1395, 0.4866, 0.521], ["C", "4a", 0.1601, 0.2878, 0.6313], ["C", "4a", 0.2498, 0.4656, 0.4904], ["C", "4a", 0.2698, 0.2742, 0.597], ["C", "4a", 0.3127, 0.0624, 0.7222], ["C", "4a", 0.35, 0.1632, 0.6388], ["O", "4a", 0.4473, 0.1585, 0.6073], ["N", "4a", 0.0471, 0.0594, 0.3421], ["N", "4a", 0.1018, 0.1153, 0.2762], ["N", "4a", 0.1893, 0.2243, 0.0212], ["N", "4a", 0.2949, 0.2356, 0.1372], ["N", "4a", 0.3133, 0.3617, 0.5265], ["N", "4a", 0.4026, 0.2456, 0.2479], ["N", "4a", 0.4929, 0.5062, 0.4112], ["H", "4a", 0.0097, 0.4102, 0.6204], ["H", "4a", 0.0921, 0.4271, 0.9907], ["H", "4a", 0.1269, 0.2164, 0.6884], ["H", "4a", 0.2143, 0.0285, 0.637], ["H", "4a", 0.2899, 0.466, 0.9366], ["H", "4a", 0.3055, 0.0927, 0.8403], ["H", "4a", 0.3843, -0.0096, 0.7548]], "relaxed_in": "r²SCAN+rVV10", "starting_structure": "a measured one from the Crystallography Open Database", "slab": {"atoms": 230, "thickness_A": 22.6, "surface_cell": {"a": 9.68, "b": 11.22, "gamma": 101.5}}}, "ground_state": {"method": "r²SCAN+rVV10", "program": "dft", "energy_above_hull_meV_per_atom": 319, "magnetic_order": "antiferromagnetic"}, "notes_on_the_results": {"notes": ["As cut, the slab has an electric field inside, from a polar cut or from charge that passes between its sides, and it wasn't relaxed. Another termination of this face needn't have one. Such a field tilts a slab's levels, and makes its energy depend on its thickness. So its figures are unreliable, and none is given as a value."], "on_the_method": {"known_error": "None applies, since it gives no value."}}, "run_times": {"this_property": ["The learned potential PET-OMat, first guess at the structure, which DFT may not use (46 atoms): 24 s on 4 vCPUs (AMD EPYC).", "The learned potential PET-OMat, screening and relaxations of candidate slabs, 7 runs: from 11 s (at most 96 atoms) to 22 min (at most 200 atoms, 9 faces) on 16 vCPUs, summing to 49 min.", "r²SCAN+rVV10 relaxation in a fixed cell, 2 runs (spin-polarised, cell with vacuum): 3.5 min (92 atoms, 4 k-points, 22 steps) and 8.8 min (138 atoms, 9 k-points, 16 steps) on 16 vCPUs (AMD EPYC).", "r²SCAN+rVV10 single point, 21 runs (spin-polarised): from 23 s (46 atoms, 36 k-points) to 9.9 min (138 atoms, 49 k-points, cell with vacuum) on 16 vCPUs (AMD EPYC), summing to 72 min.", "r²SCAN+rVV10 single point (230 atoms, 30 k-points, spin-polarised, cell with vacuum): 14 min on 32 vCPUs (Intel Xeon).", "r²SCAN+rVV10 single point with band energies, 2 runs (spin-polarised): 17 s (46 atoms, 18 k-points, bands at 1 k-point) and 4.7 min (138 atoms, 12 k-points, bands at 17 k-points, cell with vacuum) on 16 vCPUs (AMD EPYC).", "HSE06 single point with band energies (46 atoms, 18 k-points, bands at 1 k-point, spin-polarised): 80 s on 16 vCPUs (AMD EPYC).", "HSE06 single point (92 atoms, 4 k-points, spin-polarised, cell with vacuum): 2.9 min on 16 vCPUs (AMD EPYC).", "Together these used 45 vCPU-hours.", "These runs were for 6 cuts of its faces together."]}}